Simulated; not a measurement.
{"formula": "Cu2CdSnTe2Se2", "space_group": "Fmm2", "property": "surface energy and work function", "of": {"face": "(1 1 1)", "terminations": ["half a plane of Cd, with Se at 0.70 Å beneath it as cut", "half a plane of Cd, with Te at 0.51 Å beneath it as cut"]}, "method": {"name": "r²SCAN+rVV10 on a slab", "program": "dft", "known_error": "In our r²SCAN tests, work functions were 0.2 eV too low on average and up to 0.7 (37 faces of 16 crystals), and five elements' mean surface energies within 21% of measurement; compounds' are untested."}, "notes": ["The surface stress is rough: in our test on one face of a metal, it went from 0.8 to 1.9 N/m with the mesh and the thickness.", "The cut leaves half of one plane on each side, and a face that ends in a whole plane can have very different values.", "The cut breaks 2.5 Cd–Se (2.67 Å), 2.5 Cd–Te (2.81 Å), 2.5 Cu–Se (2.43 Å) and 2.5 Cu–Te (2.55 Å) bonds per nm², for the two new faces together.", "The slab's two sides differ, so its energy and stress are their means, and any pair of numbers is in the order of the terminations.", "The slab is bare and stoichiometric. A learned potential (PET-OMat) chose its cut and starting positions, from which r²SCAN+rVV10 relaxed it, with its middle held. A reconstruction may have been missed, and no other thickness was tried.", "The values leave out spin–orbit coupling.", "The remaining notes are on the crystal's structure and ground state.", "r²SCAN+rVV10 puts Cu's and Ag's filled d levels too high, so such a compound's gap is typically 0.6 to 1.1 eV too narrow, and can close."], "caution": "Some of these results are doubtful; see the notes after them.", "values": {"mean_surface_energy_J_per_m2": 0.55, "work_function_eV": null, "mean_tensile_surface_stress_averaged_over_directions_N_per_m": -0.1, "outer_atoms_move_out_from_slab_middle_A": [{"Cd": -1.66}, {"Cd": -1.45}]}, "structure": {"cell": {"a": 8.509, "b": 8.541, "c": 11.839}, "sites": [["Cu", "8b", 0.25, 0.25, 0], ["Cd", "4a", 0, 0, 0.2267], ["Sn", "4a", 0, 0, 0.7333], ["Te", "8c", 0, 0.2505, 0.881], ["Se", "8d", 0.242, 0, 0.5982]], "relaxed_in": "r²SCAN+rVV10", "starting_structure": "a calculated one from the Open Quantum Materials Database", "slab": {"atoms": 48, "thickness_A": 16.1, "surface_cell": {"a": 7.3, "b": 11.21, "gamma": 78.2}}}, "ground_state": {"method": "r²SCAN+rVV10", "program": "dft", "energy_above_hull_meV_per_atom": 32, "magnetic_order": "none"}, "notes_on_the_results": {"notes": ["The crystal has next to no gap, but the slab has one of 0.50 eV, and its Fermi level is taken at the middle of that. So its levels are unreliable, and aren't given as values.", "Relaxing moves Cd atoms by up to 1.7 Å, so the values are of a face that has rearranged, and may no longer end as it was cut.", "Another cut of this face gives 0.59 J/m², as the mean of its two sides."]}, "run_times": {"this_property": ["The learned potential PET-OMat, first guess at the structure, which DFT may not use (8 atoms): 8 s on 4 vCPUs (Intel Xeon).", "The learned potential PET-OMat, screening and relaxations of candidate slabs, 3 runs (at most 112 atoms): from 36 s (1 face) to 3.3 min (13 faces) on 16 vCPUs, summing to 5.0 min.", "r²SCAN+rVV10 relaxation in a fixed cell, 4 runs (cell with vacuum): from 71 s (24 atoms, 36 k-points, 5 steps) to 6.3 min (48 atoms, 20 k-points, 8 steps) on 16 vCPUs (AMD EPYC), summing to 14 min.", "r²SCAN+rVV10 single point, 7 runs: from 25 s (8 atoms, 1,024 k-points) to 3.4 min (48 atoms, 40 k-points, cell with vacuum) on 16 vCPUs (AMD EPYC), summing to 12 min.", "r²SCAN+rVV10 single point with band energies, 2 runs (cell with vacuum): 87 s (24 atoms, 81 k-points, bands at 20 k-points) and 4.3 min (48 atoms, 40 k-points, bands at 17 k-points) on 16 vCPUs (AMD EPYC).", "Together these used 9.8 vCPU-hours.", "These runs were for 4 cuts of its faces together."]}}